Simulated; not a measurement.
{"material": "amorphous Hf₀.₇Nb₀.₃O₂.₁₅ on 4H-SiC", "family": "amorphous insulators on GaN and silicon carbide", "design": {"channel": "4H-SiC", "host": "Hf", "guest": "Nb", "share": 0.3, "nitrogen": 0}, "what": "one periodic stack of amorphous Hf₀.₇Nb₀.₃O₂.₁₅ and 4H-SiC(0001), with two interfaces", "formula": "Hf19Nb8C120H24O70Si120", "method": "Quenched from the melt with the learned potential PET-MAD, and partly relaxed in r²SCAN with the channel's inner planes held. The barriers use this stack's line-up, HSE06 edges for the channel, and dielectric-dependent PBE0 edges for the vibrating glass. The channel is two mirrored halves, whose backs are capped with hydrogen and face each other across a gap.", "check_against_measurements": {"summary": "Barriers for holes were compared with 18 photoemission values from three groups, mostly of simple oxides on GaN. A change of insulator within one group's values was 0.63 eV off, against 1.03 eV for predicting no change, but among the metal oxides alone it was hardly better than predicting no change. Barriers for electrons failed the same check (1.6 eV off, no better than no change), and oxynitrides, the interface's own dipole and the other properties are unchecked.", "properties": {"barrier for holes": {"bar": "missed, with an error in a change of 0.63 eV, where 0.5 was allowed and predicting no change gives 1.03", "least_change_taken_as_resolved": "0.65 eV"}}, "failed": {"barrier for electrons": "an error in a change of 1.63 eV, against a bar of 0.50 and 1.60 for predicting no change"}}, "known_limit": "Against 12 measured cases on GaN and SiC, ten of this method's conduction edges were within about 0.8 eV, as often high as low. MgO's was about 3 eV too low, and that of an oxide of Al and Ti 1.5 eV too high. So a change in the barrier for electrons between insulators was no better than predicting none.", "caveats": ["By our own rule, a cell is partly crystallised if its cations' strongest Bragg peak is over half a perfect crystal's. Glassy ones have 0.15 to 0.4 of it, and some lie between.", "The hybrid's gaps of these glasses can miss those of real films by about 2 eV either way. Silica's is 9.9 eV against a measured 8.9 (Afanas'ev and Stesmans, 2000), and MgO's barriers on GaN are 2.3 eV for holes and 0.1 for electrons, against a measured 1.2 and 2.8 (Supardan and colleagues, 2019)."], "against_photoemission": "This very pair wasn't compared. In the check's HfO₂ on 4H-SiC, the insulator's conduction edge over the channel's valence edge is 0.23 eV above one group's measured value, and the barrier for holes is 0.57 eV above one group's measured value. This design may miss by another amount.", "quench_ps": 13.8, "partly_crystallised": false, "strongest_bragg_peak_of_the_cations": 0.289, "barriers_ev": {"electrons": 0.564, "holes": 1.874}, "r2scan_gap_at_one_k_point_ev": 2.236, "largest_force_left_ev_angstrom": 0.605, "structure_from_learned_potential": {"lattice_angstrom": [[9.228, 5.328, 0.0], [-9.228, 5.328, 0.0], [0.0, 0.0, 43.847]], "sites_fractional": [["Si", 0.0002, 0.4975, 0.6248], ["Si", 0.1626, 0.8306, 0.6249], ["Si", 0.0006, 0.0011, 0.6244], ["Si", 0.1652, 0.3313, 0.6248], ["Si", 0.3323, 0.6687, 0.6264], ["Si", 0.3331, 0.1677, 0.6254], ["Si", 0.4973, 0.5053, 0.6273], ["Si", 0.669, 0.8385, 0.6252], ["Si", 0.4962, 0.9993, 0.6228], ["Si", 0.6615, 0.3308, 0.6266], ["Si", 0.8316, 0.6661, 0.6248], ["Si", 0.8323, 0.1674, 0.6248], ["C", 0.166, 0.6658, 0.6107], ["C", 0.3294, 0.9997, 0.6104], ["C", 0.1669, 0.1666, 0.6106], ["C", 0.331, 0.5013, 0.6117], ["C", 0.4994, 0.8327, 0.611], ["C", 0.4984, 0.3372, 0.6119], ["C", 0.6651, 0.6681, 0.6114], ["C", 0.8345, 0.0021, 0.6104], ["C", 0.6649, 0.1668, 0.6107], ["C", 0.8317, 0.4979, 0.6121], ["C", 0.9981, 0.833, 0.6104], ["C", 0.9994, 0.3325, 0.6102], ["Si", 0.1668, 0.6663, 0.5677], ["Si", 0.3322, 1.0, 0.5675], ["Si", 0.1668, 0.1667, 0.5676], ["Si", 0.333, 0.5004, 0.5682], ["Si", 0.4998, 0.8326, 0.5677], ["Si", 0.4997, 0.3345, 0.5683], ["Si", 0.666, 0.6666, 0.568], ["Si", 0.8335, 0.0003, 0.5675], ["Si", 0.6665, 0.167, 0.5676], ["Si", 0.8328, 0.4994, 0.5682], ["Si", 0.9996, 0.8332, 0.5675], ["Si", 0.0001, 0.3333, 0.5674], ["C", 0.1667, 0.5, 0.5533], ["C", 0.3333, 0.8333, 0.5533], ["C", 0.1667, 1.0, 0.5533], ["C", 0.3333, 0.3333, 0.5533], ["C", 0.5, 0.6667, 0.5533], ["C", 0.5, 0.1667, 0.5533], ["C", 0.6667, 0.5, 0.5533], ["C", 0.8333, 0.8333, 0.5533], ["C", 0.6667, 1.0, 0.5533], ["C", 0.8333, 0.3333, 0.5533], ["C", 0.0, 0.6667, 0.5533], ["C", 0.0, 0.1667, 0.5533], ["Si", 0.1667, 0.5, 0.5101], ["Si", 0.3333, 0.8333, 0.5101], ["Si", 0.1667, 1.0, 0.5101], ["Si", 0.3333, 0.3333, 0.5101], ["Si", 0.5, 0.6667, 0.5101], ["Si", 0.5, 0.1667, 0.5101], ["Si", 0.6667, 0.5, 0.5101], ["Si", 0.8333, 0.8333, 0.5101], ["Si", 0.6667, 1.0, 0.5101], ["Si", 0.8333, 0.3333, 0.5101], ["Si", 0.0, 0.6667, 0.5101], ["Si", 0.0, 0.1667, 0.5101], ["C", 0.1667, 0.6667, 0.4958], ["C", 0.3333, 0.0, 0.4958], ["C", 0.1667, 0.1667, 0.4958], ["C", 0.3333, 0.5, 0.4958], ["C", 0.5, 0.8333, 0.4958], ["C", 0.5, 0.3333, 0.4958], ["C", 0.6667, 0.6667, 0.4958], ["C", 0.8333, 0.0, 0.4958], ["C", 0.6667, 0.1667, 0.4958], ["C", 0.8333, 0.5, 0.4958], ["C", 0.0, 0.8333, 0.4958], ["C", 0.0, 0.3333, 0.4958], ["Si", 0.1667, 0.6667, 0.4527], ["Si", 0.3333, 0.0, 0.4527], ["Si", 0.1667, 0.1667, 0.4527], ["Si", 0.3333, 0.5, 0.4527], ["Si", 0.5, 0.8333, 0.4527], ["Si", 0.5, 0.3333, 0.4527], ["Si", 0.6667, 0.6667, 0.4527], ["Si", 0.8333, 0.0, 0.4527], ["Si", 0.6667, 0.1667, 0.4527], ["Si", 0.8333, 0.5, 0.4527], ["Si", 0.0, 0.8333, 0.4527], ["Si", 0.0, 0.3333, 0.4527], ["C", 1.0, 0.5, 0.4385], ["C", 0.1667, 0.8333, 0.4385], ["C", 0.0, 0.0, 0.4385], ["C", 0.1667, 0.3333, 0.4385], ["C", 0.3333, 0.6667, 0.4385], ["C", 0.3333, 0.1667, 0.4385], ["C", 0.5, 0.5, 0.4385], ["C", 0.6667, 0.8333, 0.4385], ["C", 0.5, 1.0, 0.4385], ["C", 0.6667, 0.3333, 0.4385], ["C", 0.8333, 0.6667, 0.4385], ["C", 0.8333, 0.1667, 0.4385], ["Si", 1.0, 0.5, 0.3953], ["Si", 0.1667, 0.8333, 0.3953], ["Si", 0.0, 0.0, 0.3953], ["Si", 0.1667, 0.3333, 0.3953], ["Si", 0.3333, 0.6667, 0.3953], ["Si", 0.3333, 0.1667, 0.3953], ["Si", 0.5, 0.5, 0.3953], ["Si", 0.6667, 0.8333, 0.3953], ["Si", 0.5, 1.0, 0.3953], ["Si", 0.6667, 0.3333, 0.3953], ["Si", 0.8333, 0.6667, 0.3953], ["Si", 0.8333, 0.1667, 0.3953], ["C", 0.1667, 0.6667, 0.3809], ["C", 0.3333, 0.0, 0.3809], ["C", 0.1667, 0.1667, 0.3809], ["C", 0.3333, 0.5, 0.3809], ["C", 0.5, 0.8333, 0.3809], ["C", 0.5, 0.3333, 0.3809], ["C", 0.6667, 0.6667, 0.3809], ["C", 0.8333, 0.0, 0.3809], ["C", 0.6667, 0.1667, 0.3809], ["C", 0.8333, 0.5, 0.3809], ["C", 0.0, 0.8333, 0.3809], ["C", 0.0, 0.3333, 0.3809], ["H", 0.1667, 0.6667, 0.3565], ["H", 0.3333, 0.0, 0.3565], ["H", 0.1667, 0.1667, 0.3565], ["H", 0.3333, 0.5, 0.3565], ["H", 0.5, 0.8333, 0.3565], ["H", 0.5, 0.3333, 0.3565], ["H", 0.6667, 0.6667, 0.3565], ["H", 0.8333, 0.0, 0.3565], ["H", 0.6667, 0.1667, 0.3565], ["H", 0.8333, 0.5, 0.3565], ["H", 0.0, 0.8333, 0.3565], ["H", 0.0, 0.3333, 0.3565], ["Si", 0.9982, 0.5014, 0.9992], ["Si", 0.1672, 0.843, 0.9987], ["Si", 0.9995, 0.0054, 0.0004], ["Si", 0.1705, 0.337, 0.997], ["Si", 0.3355, 0.6715, 0.9989], ["Si", 0.3381, 0.1718, 0.0004], ["Si", 0.5067, 0.5053, 0.9992], ["Si", 0.6684, 0.8391, 0.0008], ["Si", 0.5019, 0.0057, 0.0005], ["Si", 0.6697, 0.3407, 0.0021], ["Si", 0.8375, 0.6684, 0.999], ["Si", 0.8336, 0.172, 0.0009], ["C", 0.167, 0.6716, 0.0121], ["C", 0.3346, 0.0037, 0.0144], ["C", 0.1691, 0.1708, 0.0134], ["C", 0.337, 0.5039, 0.0124], ["C", 0.5015, 0.8371, 0.0145], ["C", 0.5019, 0.339, 0.0152], ["C", 0.6712, 0.6719, 0.0134], ["C", 0.8333, 0.0042, 0.0149], ["C", 0.6674, 0.1719, 0.0149], ["C", 0.8367, 0.5052, 0.0153], ["C", 0.9995, 0.8369, 0.0139], ["C", 0.0044, 0.3379, 0.0134], ["Si", 0.1666, 0.6676, 0.0565], ["Si", 0.3332, 0.0003, 0.0574], ["Si", 0.1671, 0.1677, 0.0569], ["Si", 0.3338, 0.5003, 0.0565], ["Si", 0.5001, 0.8337, 0.0574], ["Si", 0.5, 0.3344, 0.0578], ["Si", 0.6675, 0.6674, 0.0571], ["Si", 0.8332, 0.0005, 0.0577], ["Si", 0.6666, 0.1674, 0.0577], ["Si", 0.8343, 0.5013, 0.0578], ["Si", 0.9998, 0.8336, 0.0571], ["Si", 0.0014, 0.3344, 0.0568], ["C", 0.1667, 0.5, 0.0717], ["C", 0.3333, 0.8333, 0.0717], ["C", 0.1667, 1.0, 0.0717], ["C", 0.3333, 0.3333, 0.0717], ["C", 0.5, 0.6667, 0.0717], ["C", 0.5, 0.1667, 0.0717], ["C", 0.6667, 0.5, 0.0717], ["C", 0.8333, 0.8333, 0.0717], ["C", 0.6667, 1.0, 0.0717], ["C", 0.8333, 0.3333, 0.0717], ["C", 0.0, 0.6667, 0.0717], ["C", 0.0, 0.1667, 0.0717], ["Si", 0.1667, 0.5, 0.1148], ["Si", 0.3333, 0.8333, 0.1148], ["Si", 0.1667, 1.0, 0.1148], ["Si", 0.3333, 0.3333, 0.1148], ["Si", 0.5, 0.6667, 0.1148], ["Si", 0.5, 0.1667, 0.1148], ["Si", 0.6667, 0.5, 0.1148], ["Si", 0.8333, 0.8333, 0.1148], ["Si", 0.6667, 1.0, 0.1148], ["Si", 0.8333, 0.3333, 0.1148], ["Si", 0.0, 0.6667, 0.1148], ["Si", 0.0, 0.1667, 0.1148], ["C", 0.1667, 0.6667, 0.1292], ["C", 0.3333, 0.0, 0.1292], ["C", 0.1667, 0.1667, 0.1292], ["C", 0.3333, 0.5, 0.1292], ["C", 0.5, 0.8333, 0.1292], ["C", 0.5, 0.3333, 0.1292], ["C", 0.6667, 0.6667, 0.1292], ["C", 0.8333, 0.0, 0.1292], ["C", 0.6667, 0.1667, 0.1292], ["C", 0.8333, 0.5, 0.1292], ["C", 0.0, 0.8333, 0.1292], ["C", 0.0, 0.3333, 0.1292], ["Si", 0.1667, 0.6667, 0.1723], ["Si", 0.3333, 0.0, 0.1723], ["Si", 0.1667, 0.1667, 0.1723], ["Si", 0.3333, 0.5, 0.1723], ["Si", 0.5, 0.8333, 0.1723], ["Si", 0.5, 0.3333, 0.1723], ["Si", 0.6667, 0.6667, 0.1723], ["Si", 0.8333, 0.0, 0.1723], ["Si", 0.6667, 0.1667, 0.1723], ["Si", 0.8333, 0.5, 0.1723], ["Si", 0.0, 0.8333, 0.1723], ["Si", 0.0, 0.3333, 0.1723], ["C", 1.0, 0.5, 0.1865], ["C", 0.1667, 0.8333, 0.1865], ["C", 0.0, 0.0, 0.1865], ["C", 0.1667, 0.3333, 0.1865], ["C", 0.3333, 0.6667, 0.1865], ["C", 0.3333, 0.1667, 0.1865], ["C", 0.5, 0.5, 0.1865], ["C", 0.6667, 0.8333, 0.1865], ["C", 0.5, 1.0, 0.1865], ["C", 0.6667, 0.3333, 0.1865], ["C", 0.8333, 0.6667, 0.1865], ["C", 0.8333, 0.1667, 0.1865], ["Si", 1.0, 0.5, 0.2297], ["Si", 0.1667, 0.8333, 0.2297], ["Si", 0.0, 0.0, 0.2297], ["Si", 0.1667, 0.3333, 0.2297], ["Si", 0.3333, 0.6667, 0.2297], ["Si", 0.3333, 0.1667, 0.2297], ["Si", 0.5, 0.5, 0.2297], ["Si", 0.6667, 0.8333, 0.2297], ["Si", 0.5, 1.0, 0.2297], ["Si", 0.6667, 0.3333, 0.2297], ["Si", 0.8333, 0.6667, 0.2297], ["Si", 0.8333, 0.1667, 0.2297], ["C", 0.1667, 0.6667, 0.2441], ["C", 0.3333, 0.0, 0.2441], ["C", 0.1667, 0.1667, 0.2441], ["C", 0.3333, 0.5, 0.2441], ["C", 0.5, 0.8333, 0.2441], ["C", 0.5, 0.3333, 0.2441], ["C", 0.6667, 0.6667, 0.2441], ["C", 0.8333, 0.0, 0.2441], ["C", 0.6667, 0.1667, 0.2441], ["C", 0.8333, 0.5, 0.2441], ["C", 0.0, 0.8333, 0.2441], ["C", 0.0, 0.3333, 0.2441], ["H", 0.1667, 0.6667, 0.2685], ["H", 0.3333, 0.0, 0.2685], ["H", 0.1667, 0.1667, 0.2685], ["H", 0.3333, 0.5, 0.2685], ["H", 0.5, 0.8333, 0.2685], ["H", 0.5, 0.3333, 0.2685], ["H", 0.6667, 0.6667, 0.2685], ["H", 0.8333, 0.0, 0.2685], ["H", 0.6667, 0.1667, 0.2685], ["H", 0.8333, 0.5, 0.2685], ["H", 0.0, 0.8333, 0.2685], ["H", 0.0, 0.3333, 0.2685], ["Nb", 0.8758, 0.9235, 0.8189], ["O", 0.0116, 0.4903, 0.6627], ["O", 0.7402, 0.7699, 0.7851], ["O", 0.0524, 0.0597, 0.8344], ["O", 0.4897, 0.527, 0.6646], ["O", 0.3289, 0.3355, 0.7075], ["O", 0.9619, 0.9995, 0.7741], ["O", 0.6682, 0.996, 0.9091], ["O", 0.7138, 0.9695, 0.7496], ["O", 0.5493, 0.7185, 0.904], ["Hf", 0.4827, 0.8494, 0.9356], ["Nb", 0.3728, 0.5195, 0.7007], ["O", 0.3835, 0.8626, 0.8989], ["O", 0.801, 0.292, 0.7813], ["O", 0.7595, 0.5928, 0.905], ["Nb", 0.4866, 0.8942, 0.6962], ["O", 0.0897, 0.8332, 0.7822], ["Hf", 0.5073, 0.2098, 0.6988], ["O", 0.0028, 0.9985, 0.6622], ["O", 0.8664, 0.1197, 0.8083], ["O", 0.2402, 0.5302, 0.8978], ["O", 0.8269, 0.1674, 0.9642], ["O", 0.1812, 0.1111, 0.9147], ["Hf", 0.1349, 0.6658, 0.6923], ["O", 0.1014, 0.8117, 0.9012], ["Hf", 0.2743, 0.5352, 0.7789], ["O", 0.1786, 0.3383, 0.9598], ["O", 0.2269, 0.3209, 0.8657], ["O", 0.6465, 0.3663, 0.7287], ["O", 0.7434, 0.7245, 0.7273], ["O", 0.6735, 0.3597, 0.9651], ["Nb", 0.8254, 0.4385, 0.7458], ["O", 0.9887, 0.0087, 0.9633], ["Hf", 0.5031, 0.3243, 0.9351], ["O", 0.4065, 0.7247, 0.8535], ["Hf", 0.9296, 0.8119, 0.7557], ["O", 0.1596, 0.8696, 0.9619], ["O", 0.5262, 0.7493, 0.7109], ["O", 0.9736, 0.5278, 0.9003], ["O", 0.6415, 0.3142, 0.6632], ["O", 0.1493, 0.8103, 0.6618], ["Hf", 0.8277, 0.8207, 0.6874], ["O", 0.6743, 0.3275, 0.9114], ["O", 0.2996, 0.4765, 0.8201], ["O", 0.4209, 0.5477, 0.7452], ["O", 0.6402, 0.1041, 0.8446], ["Hf", 0.9965, 0.3076, 0.6903], ["O", 0.5773, 0.0753, 0.7135], ["Nb", 0.7966, 0.26, 0.825], ["O", 0.3602, 0.185, 0.9634], ["O", 0.1133, 0.5743, 0.7798], ["O", 0.8702, 0.8756, 0.9161], ["O", 0.1849, 0.5034, 0.7091], ["Hf", 0.3965, 0.5356, 0.8653], ["Hf", 0.6824, 0.6935, 0.9314], ["Hf", 0.0241, 0.6598, 0.8054], ["O", 0.8907, 0.7516, 0.8331], ["O", 0.1122, 0.3112, 0.7798], ["O", 0.9612, 0.5929, 0.7199], ["O", 0.8426, 0.1777, 0.6619], ["O", 0.5339, 0.5115, 0.961], ["Hf", 0.187, 0.684, 0.885], ["O", 0.3312, 0.1634, 0.6629], ["O", 0.3472, 0.6851, 0.9618], ["O", 0.9724, 0.4918, 0.962], ["O", 0.9777, 0.3401, 0.8432], ["Hf", 0.171, 0.1149, 0.6977], ["O", 0.0134, 0.9079, 0.715], ["Hf", 0.7661, 0.5787, 0.8583], ["Hf", 0.8544, 0.0583, 0.9316], ["O", 0.7326, 0.8948, 0.8469], ["Hf", 0.9127, 0.161, 0.7607], ["O", 0.16, 0.3202, 0.6624], ["O", 0.3323, 0.6784, 0.6646], ["O", 0.8462, 0.5822, 0.7744], ["O", 0.4219, 0.4087, 0.9069], ["Hf", 0.5717, 0.9096, 0.8678], ["Hf", 0.1082, 0.271, 0.8276], ["O", 0.8301, 0.6741, 0.6621], ["O", 0.9828, 0.2115, 0.9058], ["Nb", 0.0755, 0.9267, 0.9283], ["O", 0.0239, 0.1696, 0.718], ["O", 0.892, 0.3086, 0.7291], ["O", 0.6655, 0.8401, 0.9619], ["O", 0.3102, 0.8181, 0.7146], ["O", 0.4551, 0.745, 0.7817], ["O", 0.6846, 0.8572, 0.6627], ["O", 0.4817, 0.9916, 0.66], ["Nb", 0.8408, 0.4826, 0.9302], ["Nb", 0.604, 0.7702, 0.7564], ["O", 0.7984, 0.4414, 0.8334], ["O", 0.8378, 0.6598, 0.9606], ["O", 0.5789, 0.545, 0.8505], ["O", 0.3175, 0.0923, 0.7188], ["O", 0.5014, 0.0022, 0.9634], ["Hf", 0.1919, 0.3256, 0.9137], ["O", 0.1229, 0.6824, 0.8443]]}, "structure_after_r2scan": {"lattice_angstrom": [[9.228, 5.328, 0.0], [-9.228, 5.328, 0.0], [0.0, 0.0, 43.847]], "sites_fractional": [["Si", 0.0006, 0.5, 0.6253], ["Si", 0.1658, 0.831, 0.6254], ["Si", 0.0043, 0.0014, 0.6244], ["Si", 0.1687, 0.3387, 0.6234], ["Si", 0.334, 0.668, 0.625], ["Si", 0.3339, 0.1646, 0.6254], ["Si", 0.4952, 0.4985, 0.627], ["Si", 0.6687, 0.8362, 0.6261], ["Si", 0.4985, 0.9997, 0.6235], ["Si", 0.6649, 0.3319, 0.6261], ["Si", 0.8338, 0.6693, 0.6256], ["Si", 0.8374, 0.1688, 0.6254], ["C", 0.1673, 0.6664, 0.6107], ["C", 0.3318, 0.9986, 0.6104], ["C", 0.1691, 0.1693, 0.611], ["C", 0.3353, 0.5033, 0.6104], ["C", 0.5018, 0.8341, 0.6111], ["C", 0.4991, 0.3341, 0.6118], ["C", 0.6642, 0.6661, 0.6124], ["C", 0.8354, 0.0004, 0.6113], ["C", 0.6681, 0.1667, 0.6112], ["C", 0.8326, 0.5005, 0.6122], ["C", 0.0012, 0.8337, 0.6105], ["C", 0.0001, 0.3346, 0.61], ["Si", 0.1667, 0.6665, 0.5677], ["Si", 0.3326, 0.9995, 0.5675], ["Si", 0.1672, 0.1669, 0.5677], ["Si", 0.334, 0.5009, 0.5675], ["Si", 0.5005, 0.8332, 0.5677], ["Si", 0.4996, 0.3337, 0.5682], ["Si", 0.6656, 0.6662, 0.5684], ["Si", 0.8335, 0.9999, 0.5679], ["Si", 0.6673, 0.1669, 0.5679], ["Si", 0.833, 0.5, 0.5683], ["Si", 0.0003, 0.8332, 0.5677], ["Si", 0.9998, 0.3336, 0.5674], ["C", 0.1667, 0.5, 0.5533], ["C", 0.3333, 0.8333, 0.5533], ["C", 0.1667, 1.0, 0.5533], ["C", 0.3333, 0.3333, 0.5533], ["C", 0.5, 0.6667, 0.5533], ["C", 0.5, 0.1667, 0.5533], ["C", 0.6667, 0.5, 0.5533], ["C", 0.8333, 0.8333, 0.5533], ["C", 0.6667, 1.0, 0.5533], ["C", 0.8333, 0.3333, 0.5533], ["C", 0.0, 0.6667, 0.5533], ["C", 0.0, 0.1667, 0.5533], ["Si", 0.1667, 0.5, 0.5101], ["Si", 0.3333, 0.8333, 0.5101], ["Si", 0.1667, 1.0, 0.5101], ["Si", 0.3333, 0.3333, 0.5101], ["Si", 0.5, 0.6667, 0.5101], ["Si", 0.5, 0.1667, 0.5101], ["Si", 0.6667, 0.5, 0.5101], ["Si", 0.8333, 0.8333, 0.5101], ["Si", 0.6667, 1.0, 0.5101], ["Si", 0.8333, 0.3333, 0.5101], ["Si", 0.0, 0.6667, 0.5101], ["Si", 0.0, 0.1667, 0.5101], ["C", 0.1667, 0.6667, 0.4958], ["C", 0.3333, 0.0, 0.4958], ["C", 0.1667, 0.1667, 0.4958], ["C", 0.3333, 0.5, 0.4958], ["C", 0.5, 0.8333, 0.4958], ["C", 0.5, 0.3333, 0.4958], ["C", 0.6667, 0.6667, 0.4958], ["C", 0.8333, 0.0, 0.4958], ["C", 0.6667, 0.1667, 0.4958], ["C", 0.8333, 0.5, 0.4958], ["C", 0.0, 0.8333, 0.4958], ["C", 0.0, 0.3333, 0.4958], ["Si", 0.1667, 0.6667, 0.4527], ["Si", 0.3333, 0.0, 0.4527], ["Si", 0.1667, 0.1667, 0.4527], ["Si", 0.3333, 0.5, 0.4527], ["Si", 0.5, 0.8333, 0.4527], ["Si", 0.5, 0.3333, 0.4527], ["Si", 0.6667, 0.6667, 0.4527], ["Si", 0.8333, 0.0, 0.4527], ["Si", 0.6667, 0.1667, 0.4527], ["Si", 0.8333, 0.5, 0.4527], ["Si", 0.0, 0.8333, 0.4527], ["Si", 0.0, 0.3333, 0.4527], ["C", 1.0, 0.5, 0.4385], ["C", 0.1667, 0.8333, 0.4385], ["C", 0.0, 0.0, 0.4385], ["C", 0.1667, 0.3333, 0.4385], ["C", 0.3333, 0.6667, 0.4385], ["C", 0.3333, 0.1667, 0.4385], ["C", 0.5, 0.5, 0.4385], ["C", 0.6667, 0.8333, 0.4385], ["C", 0.5, 1.0, 0.4385], ["C", 0.6667, 0.3333, 0.4385], ["C", 0.8333, 0.6667, 0.4385], ["C", 0.8333, 0.1667, 0.4385], ["Si", 1.0, 0.5, 0.3953], ["Si", 0.1667, 0.8333, 0.3953], ["Si", 0.0, 0.0, 0.3953], ["Si", 0.1667, 0.3333, 0.3953], ["Si", 0.3333, 0.6667, 0.3953], ["Si", 0.3333, 0.1667, 0.3953], ["Si", 0.5, 0.5, 0.3953], ["Si", 0.6667, 0.8333, 0.3953], ["Si", 0.5, 1.0, 0.3953], ["Si", 0.6667, 0.3333, 0.3953], ["Si", 0.8333, 0.6667, 0.3953], ["Si", 0.8333, 0.1667, 0.3953], ["C", 0.1667, 0.6667, 0.3809], ["C", 0.3333, 0.0, 0.3809], ["C", 0.1667, 0.1667, 0.3809], ["C", 0.3333, 0.5, 0.3809], ["C", 0.5, 0.8333, 0.3809], ["C", 0.5, 0.3333, 0.3809], ["C", 0.6667, 0.6667, 0.3809], ["C", 0.8333, 0.0, 0.3809], ["C", 0.6667, 0.1667, 0.3809], ["C", 0.8333, 0.5, 0.3809], ["C", 0.0, 0.8333, 0.3809], ["C", 0.0, 0.3333, 0.3809], ["H", 0.1667, 0.6667, 0.3565], ["H", 0.3333, 0.0, 0.3565], ["H", 0.1667, 0.1667, 0.3565], ["H", 0.3333, 0.5, 0.3565], ["H", 0.5, 0.8333, 0.3565], ["H", 0.5, 0.3333, 0.3565], ["H", 0.6667, 0.6667, 0.3565], ["H", 0.8333, 0.0, 0.3565], ["H", 0.6667, 0.1667, 0.3565], ["H", 0.8333, 0.5, 0.3565], ["H", 0.0, 0.8333, 0.3565], ["H", 0.0, 0.3333, 0.3565], ["Si", 0.001, 0.5021, 0.9996], ["Si", 0.168, 0.8404, 0.0], ["Si", 0.9992, 0.0014, 0.0006], ["Si", 0.1694, 0.3323, 0.9965], ["Si", 0.3355, 0.6681, 0.9988], ["Si", 0.338, 0.168, 1.0], ["Si", 0.5054, 0.5009, 0.9993], ["Si", 0.6674, 0.8365, 0.0011], ["Si", 0.5006, 0.001, 0.9997], ["Si", 0.6722, 0.3378, 0.001], ["Si", 0.8388, 0.6684, 0.0], ["Si", 0.834, 0.1692, 0.0005], ["C", 0.1684, 0.6699, 0.0127], ["C", 0.336, 0.0021, 0.0145], ["C", 0.1693, 0.1678, 0.0132], ["C", 0.336, 0.4999, 0.0122], ["C", 0.5008, 0.8343, 0.0145], ["C", 0.5039, 0.3359, 0.0144], ["C", 0.6702, 0.669, 0.0134], ["C", 0.8336, 0.0021, 0.0149], ["C", 0.6672, 0.1689, 0.0141], ["C", 0.8367, 0.5027, 0.0149], ["C", 0.0003, 0.8352, 0.0148], ["C", 0.0044, 0.3362, 0.0129], ["Si", 0.1669, 0.6672, 0.0567], ["Si", 0.3337, 0.0002, 0.0574], ["Si", 0.1672, 0.1671, 0.0568], ["Si", 0.3335, 0.4995, 0.0564], ["Si", 0.4999, 0.8335, 0.0574], ["Si", 0.5005, 0.3337, 0.0574], ["Si", 0.6672, 0.6669, 0.0572], ["Si", 0.8332, 0.0002, 0.0576], ["Si", 0.6663, 0.1669, 0.0573], ["Si", 0.834, 0.5005, 0.0577], ["Si", 0.9998, 0.8334, 0.0576], ["Si", 0.0014, 0.334, 0.0567], ["C", 0.1667, 0.5, 0.0717], ["C", 0.3333, 0.8333, 0.0717], ["C", 0.1667, 1.0, 0.0717], ["C", 0.3333, 0.3333, 0.0717], ["C", 0.5, 0.6667, 0.0717], ["C", 0.5, 0.1667, 0.0717], ["C", 0.6667, 0.5, 0.0717], ["C", 0.8333, 0.8333, 0.0717], ["C", 0.6667, 1.0, 0.0717], ["C", 0.8333, 0.3333, 0.0717], ["C", 0.0, 0.6667, 0.0717], ["C", 0.0, 0.1667, 0.0717], ["Si", 0.1667, 0.5, 0.1148], ["Si", 0.3333, 0.8333, 0.1148], ["Si", 0.1667, 1.0, 0.1148], ["Si", 0.3333, 0.3333, 0.1148], ["Si", 0.5, 0.6667, 0.1148], ["Si", 0.5, 0.1667, 0.1148], ["Si", 0.6667, 0.5, 0.1148], ["Si", 0.8333, 0.8333, 0.1148], ["Si", 0.6667, 1.0, 0.1148], ["Si", 0.8333, 0.3333, 0.1148], ["Si", 0.0, 0.6667, 0.1148], ["Si", 0.0, 0.1667, 0.1148], ["C", 0.1667, 0.6667, 0.1292], ["C", 0.3333, 0.0, 0.1292], ["C", 0.1667, 0.1667, 0.1292], ["C", 0.3333, 0.5, 0.1292], ["C", 0.5, 0.8333, 0.1292], ["C", 0.5, 0.3333, 0.1292], ["C", 0.6667, 0.6667, 0.1292], ["C", 0.8333, 0.0, 0.1292], ["C", 0.6667, 0.1667, 0.1292], ["C", 0.8333, 0.5, 0.1292], ["C", 0.0, 0.8333, 0.1292], ["C", 0.0, 0.3333, 0.1292], ["Si", 0.1667, 0.6667, 0.1723], ["Si", 0.3333, 0.0, 0.1723], ["Si", 0.1667, 0.1667, 0.1723], ["Si", 0.3333, 0.5, 0.1723], ["Si", 0.5, 0.8333, 0.1723], ["Si", 0.5, 0.3333, 0.1723], ["Si", 0.6667, 0.6667, 0.1723], ["Si", 0.8333, 0.0, 0.1723], ["Si", 0.6667, 0.1667, 0.1723], ["Si", 0.8333, 0.5, 0.1723], ["Si", 0.0, 0.8333, 0.1723], ["Si", 0.0, 0.3333, 0.1723], ["C", 1.0, 0.5, 0.1865], ["C", 0.1667, 0.8333, 0.1865], ["C", 0.0, 0.0, 0.1865], ["C", 0.1667, 0.3333, 0.1865], ["C", 0.3333, 0.6667, 0.1865], ["C", 0.3333, 0.1667, 0.1865], ["C", 0.5, 0.5, 0.1865], ["C", 0.6667, 0.8333, 0.1865], ["C", 0.5, 1.0, 0.1865], ["C", 0.6667, 0.3333, 0.1865], ["C", 0.8333, 0.6667, 0.1865], ["C", 0.8333, 0.1667, 0.1865], ["Si", 1.0, 0.5, 0.2297], ["Si", 0.1667, 0.8333, 0.2297], ["Si", 0.0, 0.0, 0.2297], ["Si", 0.1667, 0.3333, 0.2297], ["Si", 0.3333, 0.6667, 0.2297], ["Si", 0.3333, 0.1667, 0.2297], ["Si", 0.5, 0.5, 0.2297], ["Si", 0.6667, 0.8333, 0.2297], ["Si", 0.5, 1.0, 0.2297], ["Si", 0.6667, 0.3333, 0.2297], ["Si", 0.8333, 0.6667, 0.2297], ["Si", 0.8333, 0.1667, 0.2297], ["C", 0.1667, 0.6667, 0.2441], ["C", 0.3333, 0.0, 0.2441], ["C", 0.1667, 0.1667, 0.2441], ["C", 0.3333, 0.5, 0.2441], ["C", 0.5, 0.8333, 0.2441], ["C", 0.5, 0.3333, 0.2441], ["C", 0.6667, 0.6667, 0.2441], ["C", 0.8333, 0.0, 0.2441], ["C", 0.6667, 0.1667, 0.2441], ["C", 0.8333, 0.5, 0.2441], ["C", 0.0, 0.8333, 0.2441], ["C", 0.0, 0.3333, 0.2441], ["H", 0.1667, 0.6667, 0.2685], ["H", 0.3333, 0.0, 0.2685], ["H", 0.1667, 0.1667, 0.2685], ["H", 0.3333, 0.5, 0.2685], ["H", 0.5, 0.8333, 0.2685], ["H", 0.5, 0.3333, 0.2685], ["H", 0.6667, 0.6667, 0.2685], ["H", 0.8333, 0.0, 0.2685], ["H", 0.6667, 0.1667, 0.2685], ["H", 0.8333, 0.5, 0.2685], ["H", 0.0, 0.8333, 0.2685], ["H", 0.0, 0.3333, 0.2685], ["Nb", 0.881, 0.8279, 0.818], ["O", 0.0091, 0.5041, 0.6626], ["O", 0.7164, 0.6904, 0.7851], ["O", 0.046, 0.9852, 0.832], ["O", 0.4716, 0.4917, 0.6651], ["O", 0.2239, 0.2667, 0.7069], ["O", 0.9411, 0.9209, 0.7717], ["O", 0.656, 0.9719, 0.9077], ["O", 0.6818, 0.9021, 0.7553], ["O", 0.5427, 0.7023, 0.9062], ["Hf", 0.4705, 0.837, 0.9337], ["Nb", 0.3437, 0.4799, 0.6985], ["O", 0.3485, 0.8073, 0.8984], ["O", 0.7853, 0.218, 0.7799], ["O", 0.7442, 0.5739, 0.9078], ["Nb", 0.4833, 0.8479, 0.6937], ["O", 0.0115, 0.7527, 0.7946], ["Hf", 0.534, 0.165, 0.694], ["O", 0.0138, 0.0034, 0.6624], ["O", 0.8638, 0.0554, 0.8083], ["O", 0.2218, 0.4819, 0.8945], ["O", 0.8269, 0.1634, 0.9638], ["O", 0.1685, 0.0677, 0.9143], ["Hf", 0.119, 0.6578, 0.6933], ["O", 0.0529, 0.7366, 0.9096], ["Hf", 0.2395, 0.4603, 0.7758], ["O", 0.173, 0.3235, 0.9593], ["O", 0.2019, 0.2564, 0.865], ["O", 0.677, 0.3104, 0.7257], ["O", 0.744, 0.7024, 0.726], ["O", 0.6839, 0.3555, 0.9627], ["Nb", 0.8396, 0.383, 0.748], ["O", 0.9819, 0.9934, 0.9634], ["Hf", 0.5023, 0.3177, 0.9343], ["O", 0.4259, 0.6707, 0.85], ["Hf", 0.911, 0.7257, 0.7529], ["O", 0.1606, 0.8652, 0.9634], ["O", 0.5012, 0.6941, 0.712], ["O", 0.9372, 0.464, 0.8992], ["O", 0.6495, 0.315, 0.6628], ["O", 0.16, 0.8204, 0.6629], ["Hf", 0.8405, 0.8362, 0.6902], ["O", 0.6575, 0.3221, 0.9056], ["O", 0.2758, 0.4069, 0.817], ["O", 0.3934, 0.4737, 0.7414], ["O", 0.6343, 0.0316, 0.8432], ["Hf", 0.0156, 0.2505, 0.693], ["O", 0.5974, 0.0252, 0.7115], ["Nb", 0.7869, 0.1835, 0.8233], ["O", 0.3612, 0.1802, 0.963], ["O", 0.0741, 0.4976, 0.7827], ["O", 0.8597, 0.8606, 0.9167], ["O", 0.1793, 0.4966, 0.7092], ["Hf", 0.3706, 0.4678, 0.8605], ["Hf", 0.6769, 0.684, 0.9331], ["Hf", 0.9752, 0.567, 0.8133], ["O", 0.8563, 0.6489, 0.8414], ["O", 0.0978, 0.2364, 0.7775], ["O", 0.9652, 0.5768, 0.7269], ["O", 0.8582, 0.177, 0.6626], ["O", 0.5322, 0.5011, 0.9611], ["Hf", 0.1573, 0.6299, 0.8884], ["O", 0.3333, 0.148, 0.6629], ["O", 0.3443, 0.6761, 0.9618], ["O", 0.9818, 0.5019, 0.9619], ["O", 0.9691, 0.2757, 0.8415], ["Hf", 0.185, 0.0605, 0.6985], ["O", 0.0294, 0.8507, 0.7148], ["Hf", 0.7188, 0.4647, 0.8652], ["Hf", 0.8366, 0.0382, 0.9323], ["O", 0.7431, 0.8248, 0.8463], ["Hf", 0.8937, 0.0816, 0.7608], ["O", 0.1736, 0.3555, 0.6604], ["O", 0.3403, 0.6756, 0.663], ["O", 0.8168, 0.5024, 0.7761], ["O", 0.4027, 0.3771, 0.9059], ["Hf", 0.5877, 0.8429, 0.8664], ["Hf", 0.0906, 0.1956, 0.8259], ["O", 0.8372, 0.6909, 0.6627], ["O", 0.9701, 0.1803, 0.9054], ["Nb", 0.0544, 0.8924, 0.9307], ["O", 0.9569, 0.0566, 0.715], ["O", 0.9313, 0.2753, 0.7318], ["O", 0.6629, 0.835, 0.9625], ["O", 0.3131, 0.8019, 0.7127], ["O", 0.4227, 0.663, 0.7804], ["O", 0.6762, 0.8469, 0.6645], ["O", 0.4891, 0.9931, 0.6612], ["Nb", 0.8461, 0.4872, 0.9317], ["Nb", 0.5845, 0.7044, 0.7577], ["O", 0.789, 0.3699, 0.8337], ["O", 0.843, 0.6637, 0.9616], ["O", 0.5454, 0.451, 0.8515], ["O", 0.3585, 0.0969, 0.7191], ["O", 0.4962, 0.9919, 0.9625], ["Hf", 0.1767, 0.286, 0.9134], ["O", 0.1189, 0.6287, 0.8462]]}, "definitions": "The barrier for holes is the channel's valence edge less the insulator's, and that for electrons is the insulator's conduction edge less the channel's. By our own rule, the glass's valence edge passes over one filled level for every 20 anions, which in oxides usually puts it 0.2 to 0.7 eV under the highest, and with nitrogen can put it further. Its conduction edge passes over up to as many empty levels that are spread over fewer than ten atoms.", "run_times": ["r²SCAN and HSE06 on the channel's crystal (8 atoms): 8 s on 16 vCPUs (Intel Xeon).", "melt, quench and vibrations of the glass with PET-MAD, 6 runs (104 atoms): 2,087 to 2,902 s each on 4 vCPUs (AMD EPYC).", "r²SCAN relaxation of the glass in the DFT code, 6 runs (104 atoms): 132 to 905 s each on 16 vCPUs (AMD EPYC, Intel Xeon).", "levels of the glass in the DFT code, once with HSE06 and twice with dielectric-dependent PBE0, 6 runs (104 atoms): 396 to 592 s each on 16 vCPUs (AMD EPYC, Intel Xeon).", "melt and quench of the insulator on the channel with PET-MAD, 10 runs (265 atoms): 1,234 to 2,702 s each on 16 vCPUs (AMD EPYC, Intel Xeon).", "r²SCAN relaxation of the stack in the DFT code, 10 runs (361 atoms): 233 to 558 s each on 16 vCPUs (AMD EPYC, Intel Xeon)."]}